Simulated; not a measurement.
{"formula": "Sr5Au3", "space_group": "I4/mcm", "property": "optical response and colour of a metal", "method": {"name": "r²SCAN", "program": "dft", "known_error": "In our tests on 21 metals, its reflectance near 633 nm missed the measured one by 4 percentage points in the median, but by 19 to 28 in copper, TiN and AuAl₂, and in an earlier test by 38 in VN."}, "notes": ["The spectrum is that of independent particles, without local fields or spin–orbit coupling. The free electrons' damping isn't calculated, but taken as 0.1 eV. The transitions between bands are smeared by 0.1 eV, and their lifetimes, which would smooth peaks and dips, are left out.", "A reflectance is a flat surface's at normal incidence, and the colour is that of its mirror reflection in daylight. They and ε are means over polarisations. The film is free-standing and has that mean ε, and the sunlight is AM1.5G. The sphere is far smaller than the wavelength, and a value for a range is a mean over photon energy.", "r²SCAN puts the filled d bands of Au too high, so any transitions from them begin too low, in a true metal by some tenths of an eV.", "The lowest plasmon is taken as the first energy at which ε₁ rises through zero with an ε₂ under 2, or under 5 if that zero is sharp. The strongest peak of energy loss can lie far higher."], "structure": {"cell": {"a": 8.246, "c": 15.692}, "sites": [["Sr", "4c", 0, 0, 0], ["Sr", "16l", 0.1716, 0.6716, 0.1428], ["Au", "4a", 0, 0, 0.25], ["Au", "8h", 0.3756, 0.8756, 0]], "relaxed_in": "r²SCAN", "starting_structure": "a calculated one from the Alexandria database"}, "values": {"unscreened_plasma_energy_of_free_electrons_eV": 2.3, "least_unscreened_plasma_energy_over_polarisations_eV": 2.11, "polarisation_of_plasmon_and_onset": "across c", "lowest_plasmon_eV": 7.92, "interband_onset_eV": null, "reflectance_percent": {"450 nm": 67, "550 nm": 71, "633 nm": 71, "650 nm": 71}, "permittivity_at_633_nm": {"ε1": -11, "ε2": 10}, "interband_ε2": {"0.5 eV": 58, "0.75 eV": 39, "1 eV": 41, "1.25 eV": 27, "1.5 eV": 19, "2 eV": 9.4, "3 eV": 1.4, "5 eV": 4.6}, "plasmonic_quality_−ε1/ε2_at_633_nm": 1.1, "colour_CIELAB": {"L*": 87, "a*": -2, "b*": 3, "C*": 3}, "sunlight_absorbed_by_an_opaque_piece_percent": 34, "daylight_through_a_10_nm_film_percent": 46, "width_of_hyperbolic_range_eV": 0.0, "absorption_of_a_small_sphere_in_water_um2_per_um3": {"400 to 700 nm": 60, "700 to 1350 nm": 5.5}, "mean_interband_ε2_from_800_to_2500_nm": 35}, "ground_state": {"method": "r²SCAN", "program": "dft", "energy_above_hull_meV_per_atom": 11, "magnetic_order": "none"}, "notes_on_the_results": {"notes": ["The free electrons' plasma energy is 2.30 eV (2.4 across c and 2.1 along c). The plasmon is given for light polarised across c, where the crystal conducts best. That polarisation's ε₁ first rises through zero at 3.42 eV, but with an ε₂ of 2.4 that is too damped to count as a plasmon. With such a loss a zero counts only if its width is under a fifth of its energy, and this one's width is 2.23 eV. The lowest zero that is sharp, or has little loss, is the plasmon at 7.92 eV. By axis, the lowest plasmons are: 7.92 eV (a zero at 3.42 eV is too damped) across c and 3.35 eV (a zero at 0.78 eV is too damped) along c.", "Up to 8 eV, the mean ε₂ of the transitions between bands has local peaks of 3.1 at 3.8 eV and 5.2 at 5.4 eV. For light polarised across c, the ε₂ of the transitions between bands is already over 1 at 0.3 eV, the lowest energy that is looked at, so no onset is given. A clear window, in which it stays under 1 just above the plasmon, is looked for only where the plasmon lies under 5 eV.", "At 633 nm, depending on the polarisation, it reflects 68% across c and 75% along c, a contrast of 7 points.", "Between 0.5 and 5 eV, a small sphere of it in water absorbs with its most prominent peak at 2.93 eV, where its cross-section for each volume is 179 μm² per μm³ and ε is −3.1 + 1.5i. The sphere's plasmon needs ε₁ near −3.5 and a small ε₂.", "From 0.78 eV to 0.94 eV, ε₁ is negative for one polarisation and positive for another, and that is the widest of several such stretches. But to count as hyperbolic it has to be larger in size than ε₂ in both, and no such range is 0.05 eV wide. Within that stretch it comes nearest at 0.88 eV, where ε is −3.8 + 38i across c and 3.7 + 44i along c."]}, "run_times": {"this_property": ["r²SCAN single point with independent-particle optics (16 atoms, 147 k-points, 300 bands, k·p interpolation between the k-points): 4.9 min on 4 vCPUs (AMD EPYC)."]}}